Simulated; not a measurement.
{"formula": "PtP2S6", "space_group": "R3", "property": "one free layer's structure and bands, and the energy to peel it off the crystal", "method": {"name": "r²SCAN+rVV10, with HSE06 for the gap that is marked so", "program": "dft", "known_error": "In our tests its exfoliation energies lay within the wide scatter of measurements for three crystals and 35% under the one measurement for a fourth, the gaps of 11 monolayers were on average a fifth narrower than tunnelling spectra give on a substrate (which itself narrows them), and the ionisation energies of three dichalcogenides were within 0.15 eV of the usual values on a substrate, so that with the narrow gaps their affinities came out 0.4 to 0.6 eV too large, while wide-gap BN's ionisation energy was 1.5 eV too small. Those tests were all without HSE06."}, "notes": ["The layer's other figures leave out spin–orbit coupling.", "The shortest contact between the crystal's layers is S–S.", "The layer was relaxed with about 14 Å of vacuum between its images, keeping its symmetry, and wasn't tested for distortions or unstable vibrations. Its cell is converged to about 0.3% by its stress, with any steps made between relaxations in fixed cells.", "The space group and the ground state are the bulk crystal's, as are the sizes of the errors in the later notes, though their warnings about the method hold for the layer too.", "The remaining notes are on the crystal's structure and ground state.", "The gap in r²SCAN+rVV10 is typically 20 to 30% too narrow, by our tests."], "caution": "Some of these results are doubtful; see the notes after them.", "structure": {"free_layer": {"layer_group_in_its_standard_setting": "p312", "cell": {"a": 5.783, "b": 5.783, "gamma": 120.0}, "columns": ["element", "x", "y", "height_Å"], "atoms": [["Pt", 0.3333, 0.6667, 0.0], ["P", 0.6667, 0.3333, -1.08], ["P", 0.6667, 0.3333, 1.08], ["S", 0.0151, 0.6661, -1.572], ["S", 0.3339, 0.3491, -1.572], ["S", 0.6509, 0.9849, -1.572], ["S", 0.0151, 0.3491, 1.572], ["S", 0.3339, 0.9849, 1.572], ["S", 0.6509, 0.6661, 1.572]], "relaxed_in": "r²SCAN+rVV10"}, "bulk_crystal": {"cell": {"a": 5.783, "c": 19.285}, "sites": [["Pt", "3a", 0, 0, 0], ["P", "3a", 0, 0, 0.2767], ["P", "3a", 0, 0, 0.3889], ["S", "9b", 0, 0.3185, 0.0812], ["S", "9b", -0.0016, 0.6808, 0.9187]], "relaxed_in": "r²SCAN+rVV10", "starting_structure": "a guess, made by putting other elements into another crystal's structure, and relaxing or resizing it with learned potentials"}}, "values": {"exfoliation_energy_meV_per_Å2": 17.1, "exfoliation_energy_meV_per_atom": 55, "layer_band_gap_eV": 1.5, "layer_gap_is_direct": false, "layer_least_direct_gap_eV": 1.66, "layer_valence_top_at": "K", "layer_conduction_bottom_at": "a point 0.6 of the way from Γ to K", "layer_band_gap_hse06_eV": 2.15, "layer_band_gap_with_spin_orbit_eV": 1.48, "layer_ionisation_energy_eV": 6.43, "layer_electron_affinity_eV": 4.93, "layer_magnetic_order": "none", "layer_thickness_between_outermost_nuclei_Å": 3.14, "layer_strain_when_freed_percent": 0.0, "layer_spacing_in_the_crystal_Å": 6.43, "shortest_contact_between_layers_Å": 3.78}, "ground_state": {"method": "r²SCAN+rVV10", "program": "dft", "energy_above_hull_meV_per_atom": 8, "magnetic_order": "none"}, "notes_on_the_results": {"notes": ["Where the edges lie is less sure than the gap, since other valleys may come close.", "In HSE06, by the DFT code, at the same positions and without spin–orbit coupling, the layer's gap is 2.15 eV, indirect by 0.14 eV. The crystal's gap in HSE06 is 2.09 eV.", "In the DFT code's r²SCAN+rVV10, the layer's gap is 1.48 eV with spin–orbit coupling and 1.50 eV without.", "The remaining notes are on the crystal's structure and ground state.", "An estimate puts this formula's other structure higher. It rests on a stored DFT result in the DFT code's r²SCAN, shifted by a fit to the scale of the DFT code's r²SCAN+rVV10. Only the shift depends on a structure that a learned potential relaxed."]}, "run_times": {"this_property": ["r²SCAN+rVV10 single point, 9 runs (9 atoms): from 8 s (16 k-points, cell with vacuum) to 13 s (80 k-points) on 4 vCPUs (AMD EPYC), summing to 97 s.", "r²SCAN+rVV10 relaxation in a fixed cell, 2 runs (9 atoms, 16 k-points, cell with vacuum, 5 steps): 11 to 16 s each on 4 vCPUs (AMD EPYC).", "r²SCAN+rVV10 single point with band energies, 4 runs (9 atoms, 16 k-points, cell with vacuum): from 15 s (bands at 18 k-points) to 16 s (bands at 22 k-points) on 4 vCPUs (AMD EPYC), summing to 61 s.", "r²SCAN+rVV10 single point with band energies, 2 runs (9 atoms, 16 k-points, bands at 40 k-points, cell with vacuum): 10 to 11 s each on 16 vCPUs (AMD EPYC).", "HSE06 single point with band energies, 2 runs (9 atoms): 22 s (98 k-points, bands at 4 k-points) and 36 s (48 k-points, bands at 3 k-points) on 16 vCPUs (AMD EPYC).", "r²SCAN+rVV10+SOC single point with band energies (9 atoms, 12 k-points, bands at 13 k-points, cell with vacuum): 11 s on 16 vCPUs (AMD EPYC).", "Together these used 36 vCPU-minutes."]}}